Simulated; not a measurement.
{"formula": "ScBr3", "space_group": "R-3", "property": "dielectric response", "method": {"name": "r²SCAN perturbation theory for the field, and r²SCAN+rVV10 finite displacements for the vibrations, at 0 K", "program": "dft", "known_error": "In our tests against measurements, in r²SCAN, electronic permittivities under 5, in transition metals' compounds, were typically 10% off (4 crystals), and static ones under 20 were 4% off (85, mostly measured at room temperature)."}, "notes": ["The indices and the reflectance, at normal incidence, hold well below the gap and above the vibrations, and the polarisability is by Clausius and Mossotti's relation. A single permittivity is a mean over directions, and the single index and the reflectance follow from the mean electronic permittivity. The principal indices are listed lowest first, and the birefringence is their spread.", "Tensors have x along a and y in the plane of a and b, and a Born tensor is that of the atom at its site's listed position, with a row for each direction of the field.", "The listed frequencies are harmonic, at Γ and transverse, with each degenerate set given once. Stability away from Γ wasn't calculated.", "The remaining notes are on the crystal's structure and ground state.", "The gap of a halide in r²SCAN+rVV10 is typically 25 to 35% too narrow, by our tests."], "values": {"static_permittivity": 7.3, "electronic_permittivity": 3.89, "ionic_permittivity": 3.42, "refractive_index": 1.97, "principal_refractive_indices": [1.86, 2.025, 2.025], "birefringence": 0.164, "reflectance_below_the_gap": 0.107, "electronic_polarisability_Å3_per_formula_unit": 14.0, "static_permittivity_tensor": [[8.89, 0, 0], [0, 8.89, 0], [0, 0, 4.14]], "electronic_permittivity_tensor": [[4.1, 0, 0], [0, 4.1, 0], [0, 0, 3.46]], "born_charges_e": [{"site": "Sc", "mean": 3.41, "tensor": [[3.97, 0, 0], [0, 3.97, 0], [0, 0, 2.29]]}, {"site": "Br", "mean": -1.14, "tensor": [[-1.65, -0.56, 0.15], [-0.56, -0.99, -0.27], [0.17, -0.27, -0.76]]}], "infrared_active_frequencies_cm-1": [68, 92, 138, 173, 214, 298], "permittivity_that_each_adds": [0.01, 0.43, 0.42, 0.0, 2.34, 0.22], "other_optical_frequencies_cm-1": [58, 81, 88, 123, 129, 171, 191, 265], "highest_polar_longitudinal_frequency_cm-1": 325}, "structure": {"cell": {"a": 6.655, "c": 18.726}, "sites": [["Sc", "6c", 0, 0, 0.1664], ["Br", "18f", 0.0007, 0.3504, 0.4187]], "relaxed_in": "r²SCAN+rVV10", "starting_structure": "a calculated one from the Materials Cloud three-dimensional crystals database, as copied in the data set Massive Atomic Diversity"}, "ground_state": {"method": "r²SCAN+rVV10", "program": "dft", "energy_above_hull_meV_per_atom": 0, "magnetic_order": "none"}, "notes_on_the_results": {"notes": ["Of the 3.42 that the ions add to the mean permittivity, 2.34 comes from the vibration at 214 cm⁻¹ (kinetic energy 73% Sc and 27% Br), 0.43 from that at 92 cm⁻¹ (91% Br) and 0.42 from that at 138 cm⁻¹ (98% Br). The polar vibrations' mean frequency, weighted by what each adds and taken over inverse squares, is 165 cm⁻¹.", "The lowest optical vibration's kinetic energy is 100% Br, and the highest one's 81% Sc and 19% Br.", "The structure's symmetry forbids piezoelectricity."]}, "run_times": {"this_property": ["r²SCAN+rVV10 finite-difference Γ-point phonons with their ground state (8 atoms, 50 k-points): 20 s on 16 vCPUs (AMD EPYC).", "r²SCAN DFPT permittivity and Born charges with their ground state (8 atoms, 50 k-points, further k-points of its own for the field's response): 11 s on 16 vCPUs (AMD EPYC).", "Together these used 8.3 vCPU-minutes."]}}